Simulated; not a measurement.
{"formula": "Y3PdSn3Ge2", "space_group": "P-62m", "property": "Mössbauer parameters", "of": {"nucleus": "119Sn"}, "method": {"name": "r²SCAN", "program": "dft", "known_error": "In our tests its isomer shifts missed 27 measured ones by 0.12 mm/s on average, and its splittings were typically a quarter off, and too large for tin(II)."}, "notes": ["The parameters are for atoms at rest. Velocities are for the γ ray of 23.87 keV. The splitting has the sign of eQVzz, for the excited level's tabulated quadrupole moment Q of −132 mb (Stone, IAEA, INDC(NDS)-0833, 2021).", "The isomer shift is against CaSnO₃ or SnO₂, from the density at the nucleus by a straight line that is fitted to the measured shifts of 27 sites. How well it ranks similar crystals hasn't been tested.", "Spin–orbit coupling is left out, which can move the gradients at and beside Sn. In our tests it moved some heavy elements' by next to nothing, and Bi's in Bi₂Se₃ by over half."], "structure": {"cell": {"a": 7.527, "c": 4.215}, "sites": [["Y", "3f", 0.4026, 0, 0], ["Pd", "1a", 0, 0, 0], ["Sn", "3g", 0.7525, 0, 0.5], ["Ge", "2d", "1/3", "2/3", 0.5]], "relaxed_in": "r²SCAN", "starting_structure": "a calculated one from the Alexandria database"}, "values": {"sites": {"Sn": {"isomer_shift_mm_per_s": 2.12, "quadrupole_splitting_mm_per_s": 1.08, "Vzz_1e21_V_per_m2": -12.7, "asymmetry": 0.36, "Vzz_axis": "along c"}}}, "ground_state": {"method": "r²SCAN", "program": "dft", "energy_above_hull_meV_per_atom": 92, "magnetic_order": "none"}, "notes_on_the_results": {"notes": ["By Löwdin's projections, Sn's valence shell holds 1.42 s and 2.73 p electrons, of which the p orbital along the axis of Vzz holds 1.06 electrons, and the two across it 0.84 each on average. These counts move charge from anions to cations, so they compare only between sites with like neighbours, and to about 0.03 electron. In our tests such counts followed large changes of a gradient, but not always those of about 10%. In a few test crystals an s electron was worth about +3.6 mm/s of shift, and a p electron −0.4."]}, "run_times": {"this_property": ["r²SCAN single point with electric field gradients (9 atoms, 2,299 k-points): 18 s on 16 vCPUs (AMD EPYC).", "r²SCAN single point with electric field gradients (9 atoms, 1,215 k-points): 35 s on 4 vCPUs (AMD EPYC).", "r²SCAN single point (9 atoms, 588 k-points): 36 s on 4 vCPUs (AMD EPYC).", "Together these used 9.5 vCPU-minutes."]}}